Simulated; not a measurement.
{"title": "BCl₃(g) + H* → BCl₂* + HCl(g), at a surface Sn atom next to Ge on H-covered Ge(001)-2×1", "sort": "exchange with a surface group", "process": "epitaxy on Ge from the vapour, or its doping, pretreatment or contamination", "equation": "BCl₃(g) + H* → BCl₂* + HCl(g)", "surface": "H-covered Ge(001)-2×1: rows of dimers, eight to a cell. Each dangling bond bears H. The site is the two atoms of one dimer (Sn and Ge), which each bear H. The step takes place at the first of those two atoms. In the equation, * marks a group on the surface.", "molecules": ["boron trichloride"], "series": [{"series": "exchange with a surface group, as the reaction changes (crystal: Ge; face: (001)-2×1; cover of the other sites: H; at a surface Sn atom next to Ge)", "what_changes": "the reaction", "here": "BCl₃(g) + H* → BCl₂* + HCl(g)"}, {"series": "exchange with a surface group, as the site's atoms change (reaction: BCl₃(g) + H* → BCl₂* + HCl(g); crystal: Ge; face: (001)-2×1; cover of the other sites: H)", "what_changes": "the site's atoms", "here": "at a surface Sn atom next to Ge"}], "method": {"slab": "The slab has 7 atomic layers, and was built at the bulk's r²SCAN+rVV10 lattice constants. Its lowest two layers are held, as is the underside's ending of H. The top's reconstruction and cover were chosen, and weren't tested against others. For this record DFT relaxed all but the 64 held atoms of the slab's 160 (SnGe₁₁₁H₄₈), in a periodic cell of 16.00 by 16.00 Å at 90° (2.56 nm²) that is 27.5 Å high.", "dft": "Plane-wave PAW DFT in our DFT code, with a cutoff of 510 eV (around which the plane waves fade out), the single k-point (0.25, 0.25), Gaussian smearing of 0.02 eV and a dipole correction. Each gas is one molecule in a box, at the same cutoff. Structures were converged on r²SCAN+rVV10's own forces, to 0.03 eV/Å unless a doubt says otherwise, by our optimiser, in which a learned potential only chooses the next point. Each energy is then a single point with a search for lower electronic states, magnetic ones included. The values in HSE06-D3(BJ), rev-vdW-DF2, RPBE and ωB97M-V are such single points on r²SCAN+rVV10's structures, and not those methods' own minima or saddles. RPBE has no dispersion term, so can put a state that dispersion binds, as it does a large adsorbed molecule, far too high.", "search": "Paths were searched with the potential PET-MAD (PET-MAD-S 1.6, learned from r²SCAN without spin), with D3(BJ) added. From 1 choice of reacting atoms it relaxed 99 poses with the bonds half made, tried to climb from 7 of them to saddles, and drove the bonds from 10 other starts, and found 5 paths, repeats included. 3 of the lowest paths were then tried in DFT. The record gives one that runs downhill from the gas if there is one, and otherwise the lowest, preferring those without side reactions. Each saddle has a negative curvature in DFT, and was followed down on both sides. A lower path, or another reaction altogether, may exist. Any barrier between the gas and the path's start wasn't searched for in DFT.", "clusters": "A value “on a cluster” is the slab's in ωB97M-V, plus the named method's less ωB97M-V's on H10BCl3Ge3Sn, which is cut from each structure around the reacting atoms, with H on its 8 cut bonds. A gas is its own cluster. Those runs are our DFT code's, all-electron and scalar-relativistic, with the functionals in x2c-TZVPPall with added diffuse functions, and with no counterpoise correction. CCSD(T) is on restricted Hartree–Fock orbitals, with a frozen core and frozen natural orbitals, in x2c-TZVPPall, and MP2 adds the step to x2c-QZVPPall with diffuse functions, without extrapolating. Whatever the cluster leaves out, such as most of a molecule's binding by dispersion, stays the hybrid's. As a test of the cut, the change from r²SCAN+rVV10 to ωB97M-V in the barrier differs by 0.02 eV between cluster and slab, or 1% of that value.", "zero_point_terms": "They are harmonic, from the vibrations of 10 atoms at and around the reacting bonds, with all the others held. Each is for r²SCAN+rVV10's own states, and needn't suit a method whose value is between others.", "warnings": "The optimiser's points go through the program's interface for dynamics, which can warn of a trajectory's energy whenever the search jumps to an unrelated structure. A real change of electronic state at a given structure shows against its single point, and is then listed as a doubt."}, "known_errors": ["This sort of step hasn't been checked against measurements. Where 17 of our saddles' energies from the gas were set against experiments, mostly for small molecules on silicon and metals, r²SCAN+rVV10 was off by 0.38 eV on average (70% of their mean size), and too low in 16. On the same structures the error was 0.30 eV (55%) in rev-vdW-DF2, 0.28 eV (51%) in RPBE.", "In 94 random steps of this kind, a second search with two to four times the tries found a path more than 0.1 eV lower, or one with no barrier, in 6, where barriers averaged 1.0 eV. Six slower ones hadn't ended, and neither search can find a mechanism that wasn't among its routes.", "On our structures, mostly of non-metals, VASP's single points repeated 133 of r²SCAN+rVV10's barriers to 0.008 eV on average (1% of their mean size), and 159 reaction energies to 0.012 eV (1%). A finer k-mesh moved such values by under 0.01 eV on average (under 1%), and by 0.17 eV at most.", "Energies are electronic ones, extrapolated to no smearing, with no zero-point, thermal or entropy terms and no spin–orbit coupling. They hold for this slab and coverage, and the slab's size wasn't varied for this case."], "reacting_bonds": {"site_and_mechanism": "the two bonds swap partners", "bonds_to_form": ["B161–Sn11", "Cl162–H159"], "bonds_to_break": ["Sn11–H159"], "bonds_free_to_break_or_stay": ["B161–Cl162"]}, "outcome": "One saddle was found on the path.", "values": [{"quantity": "barrier", "definition": "The energy of the saddle less that of the adsorbed complex. The path itself starts 0.04 eV above the latter, and no barrier between those two was calculated.", "eV": {"r²SCAN+rVV10": 1.44, "CCSD(T) on a cluster": 1.63, "HSE06-D3(BJ)": 1.5, "rev-vdW-DF2": 1.35, "RPBE": 1.23, "ωB97M-V": 1.69}, "agreement": "The slab's 4 methods with dispersion span 0.34 eV, or 24% of r²SCAN+rVV10's value.", "zero_point_term_to_add_eV": {"r²SCAN+rVV10": -0.08}}, {"quantity": "saddle's energy from the gas", "definition": "The energy of the saddle less that of the reactants apart. It's negative where the saddle lies below the gas's level.", "eV": {"r²SCAN+rVV10": 1.03, "CCSD(T) on a cluster": 1.27, "HSE06-D3(BJ)": 0.97, "rev-vdW-DF2": 0.96, "RPBE": 1.58, "ωB97M-V": 1.34}, "agreement": "The slab's 4 methods with dispersion agree on the sign, and span 0.38 eV, or 37% of r²SCAN+rVV10's value. RPBE, without dispersion, has the same sign as r²SCAN+rVV10.", "zero_point_term_to_add_eV": {"r²SCAN+rVV10": -0.04}}, {"quantity": "reverse barrier", "definition": "The energy of the saddle less that of the path's end.", "eV": {"r²SCAN+rVV10": 0.66, "CCSD(T) on a cluster": 1.01, "HSE06-D3(BJ)": 0.76, "rev-vdW-DF2": 0.6, "RPBE": 0.6, "ωB97M-V": 1.02}, "agreement": "The slab's 4 methods with dispersion span 0.42 eV, or 64% of r²SCAN+rVV10's value.", "zero_point_term_to_add_eV": {"r²SCAN+rVV10": -0.05}}, {"quantity": "largest rise", "definition": "Each method's own largest rise from one state to a later one, between the reactants and the products, among the states that it calculated. In r²SCAN+rVV10 it's from the adsorbed complex to the saddle.", "eV": {"r²SCAN+rVV10": 1.44, "CCSD(T) on a cluster": 1.63, "HSE06-D3(BJ)": 1.5, "rev-vdW-DF2": 1.35, "RPBE": 1.58, "ωB97M-V": 1.69}, "agreement": "The slab's 4 methods with dispersion span 0.34 eV, or 24% of r²SCAN+rVV10's value.", "zero_point_term_to_add_eV": {"r²SCAN+rVV10": -0.08}}, {"quantity": "adsorption energy", "definition": "The energy of the adsorbed complex less that of the reactants apart. It's negative where the gas binds, before it reacts. Only places near the reacting sites were searched.", "eV": {"r²SCAN+rVV10": -0.41, "CCSD(T) on a cluster": -0.36, "HSE06-D3(BJ)": -0.54, "rev-vdW-DF2": -0.39, "RPBE": 0.34, "ωB97M-V": -0.35}, "agreement": "The slab's 4 methods with dispersion agree on the sign, and span 0.19 eV, or 46% of r²SCAN+rVV10's value. RPBE, without dispersion, has the opposite sign to r²SCAN+rVV10.", "zero_point_term_to_add_eV": {"r²SCAN+rVV10": 0.05}}, {"quantity": "reaction energy", "definition": "The energy of the products apart less that of the reactants apart. It's negative where the step releases energy. The surface after was relaxed from this path's end, and may not be in its lowest form.", "eV": {"r²SCAN+rVV10": 0.6, "CCSD(T) on a cluster": 0.49, "HSE06-D3(BJ)": 0.46, "rev-vdW-DF2": 0.55, "RPBE": 0.73, "ωB97M-V": 0.57}, "agreement": "The slab's 4 methods with dispersion agree on the sign, and span 0.14 eV, or 23% of r²SCAN+rVV10's value. RPBE, without dispersion, has the same sign as r²SCAN+rVV10.", "zero_point_term_to_add_eV": {"r²SCAN+rVV10": -0.02}}, {"quantity": "reaction energy before anything leaves", "definition": "The energy of the path's end less that of the reactants apart.", "eV": {"r²SCAN+rVV10": 0.36, "CCSD(T) on a cluster": 0.27, "HSE06-D3(BJ)": 0.2, "rev-vdW-DF2": 0.36, "RPBE": 0.97, "ωB97M-V": 0.32}, "agreement": "The slab's 4 methods with dispersion agree on the sign, and span 0.16 eV, or 44% of r²SCAN+rVV10's value. RPBE, without dispersion, has the same sign as r²SCAN+rVV10.", "zero_point_term_to_add_eV": {"r²SCAN+rVV10": 0.02}}, {"quantity": "desorption energy of what leaves", "definition": "The energy of the products apart less that of the path's end. It includes the surface's relaxation afterwards, and no barrier to it was searched for.", "eV": {"r²SCAN+rVV10": 0.24, "CCSD(T) on a cluster": 0.22, "HSE06-D3(BJ)": 0.26, "rev-vdW-DF2": 0.19, "RPBE": -0.24, "ωB97M-V": 0.25}, "agreement": "The slab's 4 methods with dispersion agree on the sign, and span 0.07 eV, or 29% of r²SCAN+rVV10's value. RPBE, without dispersion, has the opposite sign to r²SCAN+rVV10.", "zero_point_term_to_add_eV": {"r²SCAN+rVV10": -0.04}}], "rate_constants": {"about": "log₁₀ of rates in s⁻¹ over one saddle at one site, by harmonic transition-state theory. Each takes its method's energies, and r²SCAN+rVV10's quantum vibrations of the atoms that the zero-point terms cover, with those under 50 cm⁻¹ raised to that. The spread is that of the methods with dispersion. It isn't the whole error, since tunnelling, other paths, anharmonic motion and the other atoms' entropy are left out. None is given where a barrier is too low for the theory, or from a molecule that the method binds by under 3kT. They haven't been checked against measurements, and aren't rates of growth or etching.", "tables": [{"of": "From the gas over the saddle. It's for a free site and an ideal gas at 1 Torr, and holds while adsorbed molecules mostly desorb again. None is given where they would mostly fill the site.", "rates": [{"celsius": 300, "log10_per_second": {"r²SCAN+rVV10": -7.1, "CCSD(T) on a cluster": -9.3, "HSE06-D3(BJ)": -6.6, "rev-vdW-DF2": -6.5, "RPBE": -12.0, "ωB97M-V": -9.9}, "spread_in_decades": 3.4}, {"celsius": 400, "log10_per_second": {"r²SCAN+rVV10": -5.7, "CCSD(T) on a cluster": -7.5, "HSE06-D3(BJ)": -5.2, "rev-vdW-DF2": -5.2, "RPBE": -9.8, "ωB97M-V": -8.0}, "spread_in_decades": 2.8}, {"celsius": 500, "log10_per_second": {"r²SCAN+rVV10": -4.6, "CCSD(T) on a cluster": -6.2, "HSE06-D3(BJ)": -4.2, "rev-vdW-DF2": -4.2, "RPBE": -8.2, "ωB97M-V": -6.6}, "spread_in_decades": 2.4}]}, {"of": "From the adsorbed complex over the saddle. The molecule can desorb instead, so this doesn't rank gases by how readily they react.", "rates": [{"celsius": 300, "log10_per_second": {"r²SCAN+rVV10": 1.2, "CCSD(T) on a cluster": -0.5, "HSE06-D3(BJ)": 0.6, "rev-vdW-DF2": 1.9, "RPBE": null, "ωB97M-V": -1.0}, "spread_in_decades": 2.9}, {"celsius": 400, "log10_per_second": {"r²SCAN+rVV10": 3.0, "CCSD(T) on a cluster": 1.6, "HSE06-D3(BJ)": 2.5, "rev-vdW-DF2": 3.6, "RPBE": null, "ωB97M-V": 1.1}, "spread_in_decades": 2.5}, {"celsius": 500, "log10_per_second": {"r²SCAN+rVV10": 4.3, "CCSD(T) on a cluster": 3.1, "HSE06-D3(BJ)": 4.0, "rev-vdW-DF2": 4.9, "RPBE": null, "ωB97M-V": 2.7}, "spread_in_decades": 2.2}]}, {"of": "Backwards from the path's end over the saddle. The molecule can desorb instead, so this doesn't rank gases by how readily they react.", "rates": [{"celsius": 300, "log10_per_second": {"r²SCAN+rVV10": 6.7, "CCSD(T) on a cluster": 3.6, "HSE06-D3(BJ)": 5.8, "rev-vdW-DF2": 7.2, "RPBE": null, "ωB97M-V": 3.5}, "spread_in_decades": 3.7}, {"celsius": 400, "log10_per_second": {"r²SCAN+rVV10": 7.5, "CCSD(T) on a cluster": 4.9, "HSE06-D3(BJ)": 6.7, "rev-vdW-DF2": null, "RPBE": null, "ωB97M-V": 4.8}}, {"celsius": 500, "log10_per_second": {"r²SCAN+rVV10": 8.1, "CCSD(T) on a cluster": null, "HSE06-D3(BJ)": 7.4, "rev-vdW-DF2": null, "RPBE": null, "ωB97M-V": 5.7}}]}]}, "states": {"about": "All of these are r²SCAN+rVV10's, unless a key names another method. An atom's number is its place in the cell, and a bonded neighbour is any atom within about 1.3 times the sum of the covalent radii, which at a saddle can be a mere contact. Energies count from the surface before the step, with any arriving gas far away. An imaginary wavenumber is from DFT's curvature along a direction that the optimiser's model gave, so its size is a lower limit. Stiff vibrations are the harmonic ones above 1300 cm⁻¹, of the atoms around the reacting bonds alone. Bader's charges are left out where their basins were doubtful, and on a slab with covalent bonds between like atoms, where their signs can mislead. Löwdin's are on another scale, and are too positive by the electrons that their orbitals miss, as their mean shows. A slab's gap and edges are those of the whole thin slab at its k-points, surface states and underside included, so they aren't the material's own. Those points omit Γ, so they can overstate even the slab's gap, and serve only to compare states. Where a molecule has no bound empty level, its LUMO is a state of its box. The dipole is the whole cell's, and is positive where its positive end is on top.", "in_order": [{"state": "the surface before the step", "is": "a minimum", "lengths_Å": {"Sn11–H159": 1.72}, "stiff_vibrations_per_cm": [1851, 2051], "bonded_neighbours_Å": {"Sn11": "H159 1.72, Ge23 2.61, Ge27 2.61, Ge12 2.67", "H159": "Sn11 1.72"}, "loewdin_charges_e": {"Sn11": 0.34, "H159": -0.07, "mean of all atoms": 0.03}, "gap_eV": {"r²SCAN+rVV10": 1.78, "HSE06-D3(BJ)": 2.17}, "band_edges_from_the_vacuum_eV": {"r²SCAN+rVV10": {"highest_filled": -5.12, "lowest_empty": -3.34}, "HSE06-D3(BJ)": {"highest_filled": -5.29, "lowest_empty": -3.12}}, "dipole_e_Å": 0.19}, {"state": "the arriving gas", "is": "a molecule of BCl₃", "lengths_Å": {"B161–Cl162": 1.74}, "bonded_neighbours_Å": {"B161": "Cl162 1.74, Cl163 1.74, Cl164 1.74", "Cl162": "B161 1.74"}, "loewdin_charges_e": {"B161": 0.2, "Cl162": 0.01, "mean of all atoms": 0.06}, "homo_lumo_gap_eV": {"r²SCAN+rVV10": 5.6, "HSE06-D3(BJ)": 6.52}}, {"state": "the adsorbed complex", "is": "a minimum off the path, the lowest that was found with the gas whole, which may lie at another site", "energy_eV": -0.41, "lengths_Å": {"B161–Cl162": 1.83, "B161–H159": 1.35, "B161–Sn11": 3.05}, "stiff_vibrations_per_cm": [1746, 2068], "bonded_neighbours_Å": {"Sn11": "H159 1.87, Ge27 2.59, Ge23 2.59, Ge12 2.66", "H159": "B161 1.35, Sn11 1.87", "B161": "H159 1.35, Cl164 1.80, Cl162 1.83, Cl163 1.83", "Cl162": "B161 1.83"}, "loewdin_charges_e": {"Sn11": 0.51, "H159": -0.03, "B161": 0.07, "Cl162": -0.12, "mean of all atoms": 0.03}, "gap_eV": {"r²SCAN+rVV10": 1.75, "HSE06-D3(BJ)": 2.14}, "dipole_e_Å": -0.38, "other_bonds_since_the_reactants": "H159–B161 formed"}, {"state": "the path's start", "is": "a minimum", "energy_eV": -0.37, "lengths_Å": {"B161–Sn11": 3.01, "Cl162–H159": 2.43, "Sn11–H159": 1.86, "B161–Cl162": 1.8}, "other_bonds_since_the_reactants": "H159–B161 formed"}, {"state": "the saddle", "is": "a saddle", "energy_eV": 1.03, "lengths_Å": {"B161–Sn11": 2.43, "Cl162–H159": 1.57, "Sn11–H159": 2.18, "B161–Cl162": 2.43}, "angles_deg": {"H159–Sn11–B161": 35, "Cl162–B161–Sn11": 101, "Sn11–H159–Cl162": 170, "B161–Cl162–H159": 34}, "imaginary_wavenumber_per_cm": 603, "stiff_vibrations_per_cm": [1428, 2065], "bonded_neighbours_Å": {"Sn11": "H159 2.18, B161 2.43, Ge23 2.61, Ge27 2.61, Ge12 2.67", "H159": "B161 1.42, Cl162 1.57, Sn11 2.18", "B161": "H159 1.42, Cl164 1.76, Cl163 1.76, Sn11 2.43", "Cl162": "H159 1.57"}, "loewdin_charges_e": {"Sn11": 0.4, "H159": 0.19, "B161": -0.03, "Cl162": -0.25, "mean of all atoms": 0.03}, "gap_eV": {"r²SCAN+rVV10": 1.76, "HSE06-D3(BJ)": 2.16}, "dipole_e_Å": -0.23}, {"state": "the path's end", "is": "a minimum", "energy_eV": 0.36, "lengths_Å": {"B161–Sn11": 2.26, "Cl162–H159": 1.3, "Sn11–H159": 3.88, "B161–Cl162": 3.19}, "stiff_vibrations_per_cm": [2050, 2679], "bonded_neighbours_Å": {"Sn11": "B161 2.26, Ge23 2.61, Ge27 2.62, Ge12 2.67", "H159": "Cl162 1.30", "B161": "Cl164 1.74, Cl163 1.75, Sn11 2.26", "Cl162": "H159 1.30"}, "loewdin_charges_e": {"Sn11": 0.33, "H159": 0.25, "B161": -0.02, "Cl162": -0.16, "mean of all atoms": 0.03}, "gap_eV": {"r²SCAN+rVV10": 1.75, "HSE06-D3(BJ)": 2.14}, "dipole_e_Å": 0.1}, {"state": "the surface after the step", "is": "a minimum", "lengths_Å": {"B161–Sn11": 2.25}, "stiff_vibrations_per_cm": [2049], "bonded_neighbours_Å": {"Sn11": "B161 2.25, Ge23 2.61, Ge27 2.62, Ge12 2.67", "B161": "Cl164 1.75, Cl163 1.75, Sn11 2.25"}, "loewdin_charges_e": {"Sn11": 0.32, "B161": -0.02, "mean of all atoms": 0.03}, "gap_eV": {"r²SCAN+rVV10": 1.76, "HSE06-D3(BJ)": 2.16}, "band_edges_from_the_vacuum_eV": {"r²SCAN+rVV10": {"highest_filled": -5.14, "lowest_empty": -3.38}, "HSE06-D3(BJ)": {"highest_filled": -5.32, "lowest_empty": -3.16}}, "dipole_e_Å": 0.16}, {"state": "the leaving gas", "is": "a molecule of HCl", "lengths_Å": {"Cl162–H159": 1.28}, "stiff_vibrations_per_cm": [2972], "bonded_neighbours_Å": {"H159": "Cl162 1.28", "Cl162": "H159 1.28"}, "loewdin_charges_e": {"H159": 0.28, "Cl162": -0.19, "mean of all atoms": 0.05}, "homo_lumo_gap_eV": {"r²SCAN+rVV10": 7.77, "HSE06-D3(BJ)": 8.29}}]}, "structures": {"about": "Positions in Å of the reacting groups and the atoms that hold them, with the vacuum along +z. The slab is periodic in its plane, so two bonded atoms may be printed a cell apart. The minima and saddles are r²SCAN+rVV10's.", "the path's start": "Sn11 8.80 8.00 15.34; Ge12 11.46 8.00 15.39; Ge23 8.07 5.86 14.07; Ge27 8.06 10.13 14.04; H159 8.05 8.09 17.04; B161 7.71 7.25 18.05; Cl162 7.30 8.45 19.32; Cl163 6.29 6.30 17.40; Cl164 9.20 6.25 18.37", "the saddle": "Sn11 8.77 7.98 15.45; Ge12 11.43 8.00 15.39; Ge23 8.09 5.89 14.04; Ge27 8.07 10.09 14.08; H159 7.97 8.70 17.35; B161 7.88 7.31 17.61; Cl162 7.46 9.47 18.62; Cl163 6.30 6.56 17.47; Cl164 9.14 6.56 18.58", "the path's end": "Sn11 8.73 7.98 15.57; Ge12 11.40 8.00 15.39; Ge23 8.10 5.94 14.06; Ge27 8.09 10.05 14.09; H159 6.93 11.03 17.16; B161 7.94 7.69 17.67; Cl162 5.98 10.19 17.44; Cl163 6.57 6.63 17.91; Cl164 8.77 8.36 19.05"}, "run_times": ["relaxations with the learned potential PET-MAD and D3(BJ) (160 atoms): 27 s on 8 vCPUs (AMD EPYC).", "search for the step's paths with the learned potential PET-MAD and D3(BJ) (164 atoms): 5,026 s on 16 vCPUs (AMD EPYC).", "r²SCAN+rVV10 relaxation in our DFT code, with the learned potential PET-MAD choosing the steps, 5 runs (160 to 164 atoms): 191 to 303 s each on 16 vCPUs (Intel Xeon, Intel Xeon 6975P-C).", "r²SCAN+rVV10 single point in our DFT code, with a search for lower electronic states, 8 runs (160 to 164 atoms): 228 to 524 s each on 16 vCPUs (AMD EPYC, AMD EPYC 9755, Intel Xeon).", "r²SCAN+rVV10 relaxation of a molecule in our DFT code, with the learned potential PET-MAD choosing the steps, 2 runs (2 to 4 atoms): 14 to 23 s each on 8 vCPUs (AMD EPYC, Intel Xeon).", "r²SCAN+rVV10 single point of a molecule in our DFT code, with a search for lower electronic states, 2 runs (2 to 4 atoms): 15 to 28 s each on 8 vCPUs (AMD EPYC, AMD EPYC 9755).", "r²SCAN+rVV10 search for saddles and their ends in our DFT code, with the learned potential PET-MAD choosing the steps (164 atoms): 2,054 s on 16 vCPUs (AMD EPYC).", "rev-vdW-DF2 single point of a molecule in our DFT code, with a search for lower electronic states, 2 runs (2 to 4 atoms): 15 to 17 s each on 8 vCPUs (AMD EPYC, AMD EPYC 9755).", "RPBE single point of a molecule in our DFT code, with a search for lower electronic states, 2 runs (2 to 4 atoms): 7 to 9 s each on 8 vCPUs (AMD EPYC).", "HSE06-D3(BJ) single point of a molecule in our DFT code, with a search for lower electronic states, 2 runs (2 to 4 atoms): 11 to 21 s each on 8 vCPUs (AMD EPYC).", "ωB97M-V single point of a molecule in our DFT code, with a search for lower electronic states, 2 runs (2 to 4 atoms): 33 to 65 s each on 8 vCPUs (AMD EPYC, AMD EPYC 9755).", "rev-vdW-DF2 single point in our DFT code, with a search for lower electronic states (160 atoms): 245 s on 16 vCPUs (AMD EPYC).", "RPBE single point in our DFT code, with a search for lower electronic states (160 atoms): 249 s on 16 vCPUs (Intel Xeon).", "a run of our DFT code that needed more memory, 2 runs (160 atoms): 667 to 1,033 s each on 16 vCPUs (AMD EPYC, Intel Xeon).", "HSE06-D3(BJ) single point in our DFT code, with a search for lower electronic states (160 atoms): 2,155 s on 32 vCPUs (Intel Xeon).", "ωB97M-V single point in our DFT code, with a search for lower electronic states (160 atoms): 3,157 s on 32 vCPUs (AMD EPYC).", "rev-vdW-DF2 single points on 4 structures in our DFT code, with a search for lower electronic states (164 atoms): 657 s on 16 vCPUs (AMD EPYC).", "RPBE single points on 4 structures in our DFT code, with a search for lower electronic states (164 atoms): 871 s on 16 vCPUs (Intel Xeon).", "HSE06-D3(BJ) single points on 4 structures in our DFT code, with a search for lower electronic states (164 atoms): 175 s on one H100.", "ωB97M-V single points on 4 structures in our DFT code, with a search for lower electronic states (164 atoms): 535 s on one H100.", "r²SCAN+rVV10 force constants by finite differences in our DFT code, 5 runs (160 to 164 atoms): 1,401 to 6,407 s each on 16 vCPUs (AMD EPYC, Intel Xeon).", "r²SCAN+rVV10 force constants by finite differences in our DFT code, 2 runs (2 to 4 atoms): 22 to 60 s each on 8 vCPUs (AMD EPYC).", "single points of a molecule or a capped cluster in HSE06-D3(BJ), ωB97M-V, r²SCAN+rVV10, in a triple-zeta basis, in our DFT code, 7 runs (2 to 18 atoms): 2 to 43 s each on 8 vCPUs (AMD EPYC, AMD EPYC 9755).", "CCSD(T) of a molecule or a capped cluster in a triple-zeta basis, with MP2 in a quadruple-zeta one, in our DFT code (14 atoms): 44 s on 16 vCPUs (Intel Xeon).", "CCSD(T) of a molecule or a capped cluster in a triple-zeta basis, with MP2 in a quadruple-zeta one, in our DFT code, 2 runs (2 to 4 atoms): 3 to 15 s each on 8 vCPUs (AMD EPYC, AMD EPYC 9755).", "CCSD(T) of a molecule or a capped cluster in a triple-zeta basis, with MP2 in a quadruple-zeta one, in our DFT code, 4 runs (16 to 18 atoms): 47 to 71 s each on 32 vCPUs (AMD EPYC)."]}